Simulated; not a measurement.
{"property": "binding energies and charge levels of a defect pair", "host": "silicon", "formula": "Si", "space_group": "Fd-3m", "defect": "As on a site of Si next to In on a site of Si", "symbol": "As_Si–In_Si", "method": "The defects' values and the gaps are calculated by DFT, and not measured. The main ones are the hybrid HSE06's, with r²SCAN's beside them where those were obtained. The program is the DFT code, a plane-wave PAW code, at 420 eV, with one mean-value k-point in each supercell. In every functional the cell is held at r²SCAN's lattice, and the host's sites and the distances between them are r²SCAN's. At each charge r²SCAN relaxed many starts in the small cell (sites, bonds made or broken, spins and random moves), and the best of those in the main cell. HSE06 then relaxed the best few at the charges that might be stable, with further starts where a carrier might settle on one atom. In the main cell the lowest states' energies add r²SCAN's change from that k-point to a 2×2×2 mesh. Charged cells have Kumagai and Oba's correction (Phys. Rev. B 89, 195205), by our own code, with the static permittivity. Band edges are the perfect crystal's in the same functional, a hybrid's from a coarse mesh plus r²SCAN's change to a fine one, and they aren't shifted to the measured gap. As a check of the size, r²SCAN's lowest structures were relaxed again in the large cell. There is no spin–orbit coupling, dispersion term or vibrational energy. Each run's spin is collinear and fixed. Open shells with no net spin were tried only on dangling bonds in a covalent crystal, or where some moments had turned over by themselves. Holes on separate anions were mostly tried only with parallel spins, so their net spin is undecided.", "known_error": "Against 60 measured levels of pairs, most of them in Si and none a deep one in an oxide, this method's HSE06 missed by 0.09 eV on average and by at most 0.42, so close levels or spins may be in the wrong order, and 14 of the 60 came out metastable or at or beyond a band's edge. Against 18 measured binding energies HSE06 missed by 0.21 eV on average and by at most 0.74, nearly always binding too strongly. Other functionals' values weren't checked against measurements. Levels in wide-gap oxides and nitrides are probably less sure, since they move with the share of exact exchange. The large cell moved about 95% of r²SCAN's levels and bindings by 0.09 eV or less, though it tends to move a layered host's further. Searching 61 defects again, with three times the random moves, found a lower state in HSE06 for 5 of them, by 0.2 to 0.5 eV, and at 7 of 183 stable charges.", "definitions": "The two parts are nearest neighbours of their kinds of site, and an interstitial lies beside its partner or on an atom beside it. A binding energy is the separate parts' energy less the pair's, so it's positive where they attract. At a fixed charge the parts share it in the cheapest way that their counted states allow, which may leave a hole (h⁺) or an electron (e⁻) to the crystal. At a given Fermi level each has its own stable charge, and electrons come and go at that level. A neutral defect is the lowest of its neutral state and its charged ones with their carriers given to the crystal, at the band's edge or self-trapped. Each charge has the lowest sites, shape and spin that were found for it, so a level may join states on unlike sites. Levels are thermodynamic. Stable charges, structures and unlabelled values are HSE06's. A level at or just beyond an edge is of a localised state, and may lie inside the real gap, above all where HSE06's is too narrow. Another functional's values are for the same charges, from its own valence band, and may lie outside its own gap. They're left out where no such state was obtained in it, or its lowest isn't counted. A state isn't counted if a carrier has over 30% of its weight spread on the far half of the atoms, so shallow, hydrogen-like levels are missing, and such a donor or acceptor shows as charged across the gap. Nor is one in which the host breaks down at an extreme charge, by joining its anions with more holes than the parts bring or by further atoms leaving their sites, though most that have a milder charge's shape do count, as do most pairs with v_O at +2. Such states weren't searched in full. A state's energy is its cell's less the perfect cell's, with its electrons exchanged at the valence band's top and no reservoir for its atoms. Its nearest atoms are in Å from its middle. An atom's moment is the spin in its share of the cell, which can be a neighbour's dangling bond's. A small v is a vacancy.", "notes_with_values_in_HSE06_unless_they_name_another_method": [], "band_gap_eV": {"HSE06": 1.14, "r2SCAN": 0.77}, "binding_energies": {"at_fixed_charge": [{"reaction": "As_Si(+1) + In_Si(-1) → As_Si–In_Si(0)", "binding_eV": {"HSE06": 0.81, "r2SCAN": 0.8, "r2SCAN_in_the_large_cell": 0.8}}], "by_fermi_level_in_HSE06": [{"fermi_level": "the valence band's top", "reaction": "As_Si(+1) + In_Si(0) + e⁻ → As_Si–In_Si(0)", "binding_eV": {"HSE06": 0.67}}, {"fermi_level": "mid-gap", "reaction": "As_Si(+1) + In_Si(-1) → As_Si–In_Si(0)", "binding_eV": {"HSE06": 0.81}}, {"fermi_level": "the conduction band's bottom", "reaction": "As_Si(+1) + In_Si(-1) → As_Si–In_Si(0)", "binding_eV": {"HSE06": 0.81}}], "between_neutral_defects_in_HSE06": {"binding_eV": {"HSE06": 1.81}, "with_their_carriers_in_the_crystal": ["As_Si(+1)"]}, "further_apart_in_r2SCAN": {"charge": 0, "about": "Some pairings beyond nearest neighbours, on the nearest pair's kinds of site, each relaxed once at its spin, with no search. A negative energy means that it's bound more strongly.", "pairings": [{"sites_apart_Å": 3.85, "energy_above_the_nearest_pair_eV": {"r2SCAN": 0.5}}, {"sites_apart_Å": 4.52, "energy_above_the_nearest_pair_eV": {"r2SCAN": 0.55}}, {"sites_apart_Å": 5.45, "energy_above_the_nearest_pair_eV": {"r2SCAN": 0.58}}]}}, "stable_charges_in_HSE06": [0], "charge_transition_levels": [], "parts_alone": {"As_Si": {"stable_charges_in_HSE06": [1], "charge_transition_levels": []}, "In_Si": {"stable_charges_in_HSE06": [0, -1], "charge_transition_levels": [{"transition": "(0/-1)", "above_valence_band_eV": {"HSE06": 0.14}, "below_conduction_band_in_HSE06_eV": 1.01}]}}, "states": [{"method": "HSE06, with r²SCAN's change to the finer mesh in its energy", "charge": 0, "stable_for_fermi_levels_eV": [0.0, 1.14], "net_spin_μB": 0, "structure": "One As lies on a 4-fold site of Si, with 3 Si at 2.38 to 2.39 Å and 1 In at 2.62 Å. One In lies on a 4-fold site of Si, with 3 Si at 2.51 Å and 1 As at 2.62 Å. Those two atoms are 2.62 Å apart.", "energy_eV": {"HSE06": -9185.679}, "of_which_Kumagai_Oba_correction_eV": 0, "nearest_atoms": ["As -0.76 0.76 0.76", "In 0.76 -0.76 -0.76", "Si -2.09 2.09 -0.69", "Si 0.69 2.09 2.09", "Si -2.10 -0.70 2.10", "Si 2.15 -2.15 0.80", "Si -0.80 -2.15 -2.15", "Si 2.15 0.80 -2.15"]}], "search": {"charges_tried": [-2, -1, 0, 1, 2], "r2SCAN_relaxations_in_the_small_cell": 191, "r2SCAN_relaxations_in_the_main_cell": 5, "HSE06_relaxations": 1}, "host_crystal": {"lattice": "relaxed in r²SCAN", "primitive_cell_Å": ["0.0000 2.7221 -2.7221", "-2.7221 -2.7221 0.0000", "0.0000 2.7221 2.7221"], "atoms_Å": ["Si -2.0415 0.6805 -2.0416", "Si -0.6805 2.0416 2.0416"], "static_permittivity_in_r2SCAN_xx_yy_zz": [11.7, 11.7, 11.7], "supercells": {"small": {"atoms": 64, "nearest_image_Å": 10.9}, "main": {"atoms": 216, "nearest_image_Å": 16.3, "matrix": [[-3, -6, -3], [-3, 0, 3], [-3, 0, -3]], "k_point": [0.23, -0.23, -0.25]}, "large": {"atoms": 512, "nearest_image_Å": 21.8}}}, "run_times": ["search of many r²SCAN relaxations, four at a time, in the small cell, 9 runs (64 atoms): 434 to 871 s each on 16 vCPUs (AMD EPYC).", "r²SCAN relaxation, in the main cell, 9 runs: 70 to 261 s each on 8 vCPUs (AMD EPYC).", "HSE06 band edges, in the primitive cell (2 atoms): 7 s on 32 vCPUs (AMD EPYC).", "r²SCAN band edges, in the primitive cell, 2 runs (2 atoms): 6 to 14 s each on 32 vCPUs (AMD EPYC).", "HSE06 relaxation, in the main cell, 2 runs: 7 to 9 s each on one H100.", "r²SCAN single point, in the main cell on 2×2×2 k-points, 6 runs: 87 to 135 s each on 16 vCPUs (AMD EPYC).", "r²SCAN single point, in the main cell: 90 s on 8 vCPUs (AMD EPYC).", "r²SCAN relaxation, in the large cell: 113 s on 32 vCPUs (AMD EPYC).", "r²SCAN relaxation, in the large cell: 10 s on one H100."]}